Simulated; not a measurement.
{"property": "adsorption energy", "adsorbate": "BF3", "adsorbate_name": "boron trifluoride", "adsorbate_formula": "BF3", "surface": "bare W(110)", "series": ["Adsorption of compounds of B on bare W(110), changing the ligands", "Adsorption of the compounds MF3 on bare W(110), changing the central atom M", "Adsorption of BF3 on the close-packed faces of bare metals, changing the metal", "Adsorption of BF3 on the metals, nitrides and oxides that meet in selective deposition, changing the surface"], "definition": "The energy of the slab with one adsorbate, less those of the relaxed clean slab and the free adsorbate, so that a negative one means binding. It has no zero-point, thermal or spin–orbit term.", "method": "Plane-wave PAW DFT, with a dipole correction and Gaussian smearing of 0.2 eV, extrapolated to none. r²SCAN+rVV10 relaxed the slabs at a cutoff of 570 eV with a Γ-centred 3×3 mesh. rev-vdW-DF2 and vdW-DF2 each relaxed the lowest structure and its references again, with no search of its own (so a looser form may be lower in it) and with the slab scaled to its own lattice, at 510 eV (570 for vdW-DF2). The free adsorbate is in a box, at Γ with 0.01 eV of smearing. The DFT code's cutoffs are the middle of a smooth edge, and its single points have its search for lower electronic states. The slab's runs have no spin.", "slab": "The slab was cut from the bulk crystal, with 4 atomic layers. The lowest 2 are held at the bulk's places. Its cell has 64 W, and one adsorbate on one side, which is 0.88 per nm².", "search": "The learned potential PET-MAD with D3 and another learned potential proposed poses from 208 starts and 48 further moves. DFT took a few steps in 10 trials, and went on to relax 2. The search was for the whole molecule, and didn't look for its reactions, whose products may lie much lower. Starts were put in contact, so a barrier may lie between the gas and a structure here.", "known_errors": "Against 16 measured energies of NH₃ and small organic molecules on Cu, Ag, Au and Pt, r²SCAN+rVV10 failed our check. It missed them by 0.22 eV on average (31% of their mean), always binding too strongly, and changes between like cases by 0.22 eV (42%). The other methods' errors in the energies were 11% in rev-vdW-DF2, 34% in vdW-DF2 and 55% in RPBE (4 cases). None of those adsorbates had B or F. Against the RPA on its own structures, on Cu, Ru, Mo and TiN, r²SCAN+rVV10 bound molecules more strongly by 0.42 eV on average (44%, in 38 cases), and atoms and radicals by 0.45 eV (12%, in 17). rev-vdW-DF2 did so by 21% and 13%. In 70 random cases, two searches that were at least as thorough as this one differed by over 0.05 eV in five (by up to 1.2 eV, or about 50%), and in a sixth only one of them found a minimum with the molecule whole. So a lower structure is missed in a few per cent or more. In 25 cases, 1.3 to 2 times the area moved the energy by 0.02 eV on average (1%), and 0.19 at most. On ten metallic faces two more held layers moved CO's and O's energies by 0.06 eV on average (2%), and by 0.13 at most.", "adsorption_energy_eV": {"r²SCAN+rVV10": -0.92, "rev-vdW-DF2": -0.64, "vdW-DF2": -0.2}, "agreement": "The 3 functionals agree on the sign. They span 0.72 eV, or 78% of r²SCAN+rVV10's value.", "in_r²SCAN+rVV10": {"geometry": {"about": "A bond here is a distance within 0.4 Å of the sum of two covalent radii, or 0.3 Å with H.", "binding": "Its B is bonded to 3 W of the surface; 3 of its F are each bonded to 1 W of the surface.", "bonds_to_the_surface": {"adsorbate B (which had bonds to 3 F) to surface W": {"ang": [2.45, 2.58, 2.58], "bond_index_ICOBI": [0.3, 0.23, 0.23]}, "adsorbate F (which had bonds to 1 B) to surface W": {"ang": [2.33, 2.33, 2.42], "bond_index_ICOBI": [0.16, 0.16, 0.12]}}, "height_of_its_lowest_B_over_the_outermost_W_ang": 1.94, "its_most_changed_bonds_free_and_adsorbed_ang": {"B–F": [[1.311, 1.413], [1.311, 1.413], [1.311, 1.393]]}, "angles_free_and_adsorbed_deg": {"at its bonded B": [[120.0, 120.0, 120.0], [110.7, 111.0, 111.0]]}, "largest_move_in_the_slab_but_for_H_ang": {"W": 0.06}, "shortest_distance_to_its_periodic_images_ang": 8.65}, "parts_of_the_energy_eV": {"straining_the_slab": 0.08, "straining_the_adsorbate": 1.77, "joining_the_two_in_those_shapes": -2.77}, "rVV10's_term_within_the_whole_eV": -0.3, "bader_charges_e": {"net_on_the_adsorbate's_atoms": -0.86, "at_its_closest_bonds_before_and_after": {"adsorbate B (which had bonds to 3 F)": [2.51, 1.69], "adsorbate F (which had bonds to 1 B)": [-0.84, -0.85], "surface W": [-0.06, 0.2]}}, "dipole_of_the_free_adsorbate_debye": 0.0, "work_function_clean_and_covered_eV": [4.99, 5.03], "d_band_centre_of_the_clean_site_from_the_fermi_level_eV": {"W": 0.0}, "vibrations": {"about": "Harmonic and unscaled. The slab is fixed. Modes against the surface are rough, and those under 100 cm⁻¹ aren't listed.", "free_per_cm": [1465, 1461, 886, 684, 477, 476], "adsorbed_per_cm": [1046, 988, 797, 595, 398, 389, 224, 194, 162, 130, 112, 103], "change_of_zero_point_energy_on_adsorption_eV": -0.02}, "structure": {"about": "In Å, from the slab's nearest atom, with z along the outward normal.", "cell_ang": [[10.951, 0.0, 0.0], [-3.65, 10.325, 0.0], [0.0, 0.0, 24.0]], "adsorbate": ["B -0.31 -1.73 1.88", "F -1.55 -2.28 2.28", "F 0.75 -2.48 2.37", "F -0.21 -0.38 2.28"], "nearest_atoms_of_the_slab": ["W 0.00 0.00 0.00", "W -1.84 -2.60 0.00", "W 0.93 -2.61 -0.04", "W -2.77 0.01 -0.09", "W 3.66 -2.60 -0.07", "W 1.83 -5.19 -0.07", "W 2.76 -0.01 -0.08", "W -0.91 -5.20 -0.08", "W -0.91 2.57 -0.07", "W -4.57 -2.60 -0.07"]}}, "as_the_other_functionals_relaxed_it": {"rev-vdW-DF2": {"lattice_longer_by_percent": 0.3, "bond_from_its_B_to_W_ang": 2.46}, "vdW-DF2": {"lattice_longer_by_percent": 2.7, "binding": "Its B is bonded to 3 W of the surface; 2 of its F are each bonded to 1 W of the surface.", "bond_from_its_B_to_W_ang": 2.55}}, "orbital_levels_from_the_vacuum_eV": {"about": "An empty level within 1.2 eV of the vacuum is left out.", "r²SCAN+rVV10": {"free_adsorbate": {"highest_filled": -10.54}}}, "runs_below": "They are those on the slab with its adsorbate, and any that ran out of memory. The references' had like inputs, and are left out with their warnings. The first steps were stopped after six on purpose, which the DFT code can call a failure.", "run_times": ["relaxations with a learned potential, and not DFT (68 atoms): 18 s on one shared H100.", "search for poses with the learned potential PET-MAD-S 1.6.0 and D3 (68 atoms): 966 s on 16 vCPUs (AMD EPYC).", "r²SCAN+rVV10 first steps from several poses in the DFT code, 3 runs (68 atoms): 1,232 to 2,150 s each on 8 vCPUs (AMD EPYC).", "r²SCAN+rVV10 relaxation (68 atoms): 466 s on 8 vCPUs (AMD EPYC).", "r²SCAN+rVV10 forces at displaced structures, for vibrations, in the DFT code (68 atoms): 3,046 s on 8 vCPUs (AMD EPYC).", "r²SCAN+rVV10 single point (68 atoms): 580 s on 8 vCPUs (AMD EPYC).", "rev-vdW-DF2 relaxation (68 atoms): 262 s on 8 vCPUs (AMD EPYC).", "rev-vdW-DF2 single point (68 atoms): 94 s on 8 vCPUs (AMD EPYC).", "vdW-DF2 relaxation (68 atoms): 276 s on 8 vCPUs (AMD EPYC).", "vdW-DF2 single point (68 atoms): 92 s on 8 vCPUs (AMD EPYC)."]}